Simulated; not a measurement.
{"formula": "BaZn2Si2", "space_group": "I4/mmm", "property": "orbital make-up of the electronic states", "method": {"name": "r²SCAN, with Löwdin's projections of the states", "program": "our DFT code", "known_error": "In our tests on 61 crystals, our DFT code and VASP agreed within 0.05 eV on a centre and 1 point on a share nine times in ten, but another choice of orbitals often changes a share by 10 to 60% of itself, and typically moves a centre by 0.1 eV, or by 0.3 for an early metal's d and 0.7 for a metal's p."}, "notes": ["Our DFT code projects the states on free atoms' orbitals, made orthogonal by Löwdin's method, and our own script averages over energy, so counts and shares are approximate.", "A shell's centre is the mean energy of the middle 80% of its filled states, over all its element's atoms, and its marks are the means around their 10% and 90% points. Its count includes its share of the bonds, so a formally empty shell has one too.", "In our tests against measurement (in arXiv:1505.05245 and arXiv:2007.11150), r²SCAN put the d states of Zn and Cd 1.6 to 3.2 eV too high.", "Energies are from the Fermi level, and states are counted down to −17 eV. A shell may have gaps between its marks, so its centre is a mean and needn't be a level. Weight in a distant band can pull a mark far out, and the centre too.", "Densities of states are of both spins, and are converged to about 5%, except beside narrow peaks and in dips. Those at the Fermi level are averaged over about 0.1 eV, so beside a steep edge they take in its tail.", "The rest of the states lies in shells that aren't named, such as most elements' outer s, or in no orbital, as between the atoms. Most metals' empty p shells aren't projected on, so their neighbours' counts and shares take in part of that weight.", "The empty d shell of Ba is projected on for the shares, and not for the counts.", "The d shell of Ba is wide enough to take in part of the neighbours' states, so its weight at the Fermi level can be too high.", "These states are calculated without spin–orbit coupling, which would split Ba 5p."], "caution": "The crystal's structure or ground state is in some doubt; see the notes after the results.", "structure": {"cell": {"a": 4.497, "c": 10.096}, "sites": [["Ba", "2a", 0, 0, 0], ["Zn", "4d", 0, 0.5, 0.25], ["Si", "4e", 0, 0, 0.3794]], "relaxed_in": "r²SCAN", "starting_structure": "a calculated one from the Materials Project"}, "values": {"filled_shells": {"Ba 5p": {"electrons_per_atom": 6.0, "centre_eV": -13.6, "lower_mark_eV": -13.8, "upper_mark_eV": -12.0}, "Zn 3d": {"electrons_per_atom": 10.0, "centre_eV": -7.68, "lower_mark_eV": -8.0, "upper_mark_eV": -7.4}, "Si 3p": {"electrons_per_atom": 3.8, "centre_eV": -3.01, "lower_mark_eV": -7.1, "upper_mark_eV": -1.0}}, "states_at_the_fermi_level_per_eV_per_atom": 0.16, "mean_states_per_eV_per_atom_in_ranges_from_the_fermi_level": {"−1.5 to 0 eV": 0.31, "−0.3 to 0 eV": 0.18, "0 to 0.3 eV": 0.14, "0 to 1.5 eV": 0.29}, "shares_at_the_fermi_level_percent": {"Si 3p": 51, "Ba 5d": 18, "Zn 3d": 2, "the rest": 29}, "states_at_the_fermi_level_per_eV_per_atom_of_its_element": {"Ba 5d": 0.15, "Zn 3d": 0.007, "Si 3p": 0.21}}, "ground_state": {"method": "r²SCAN", "program": "our DFT code", "energy_above_hull_meV_per_atom": 0, "magnetic_order": "none"}, "notes_on_the_results": {"notes": ["Within 1.5 eV of the Fermi level the density of states, per eV and atom and averaged over about 0.1 eV, is highest (0.53) at the lower end of that range. Within 1.5 eV of the Fermi level it is lowest (0.13) at +0.20 eV.", "The remaining notes are on the crystal's structure and ground state.", "Learned potentials relaxed some other structures of this formula and put them higher, and DFT didn't calculate them, so one may still be lower."]}, "run_times": {"this_property": ["Our DFT code, r²SCAN single point with density of states, 2 runs (5 atoms, 9×9×9 k-mesh, 16×16×16 k-mesh for the density of states): 27 to 40 s each on 4 vCPUs (Intel Xeon).", "Of these, the runs added for the analysis of the shells used 1.8 vCPU-minutes.", "Of these, the runs added for the analysis of the Fermi level used 2.7 vCPU-minutes."]}}